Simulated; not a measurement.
{"material": "amorphous SiO₂/largely crystalline HfO₂ with an oxide layer of Hg", "family": "dipole layers between amorphous silica and largely crystalline hafnia", "design": {"dopant": "Hg", "codopant": null, "share": 50}, "added_cations_1e14_per_cm2": {"Hg": 7.26}, "method": "Learned potentials made this structure. NEP89 quenched the two films, and PET-MAD relaxed them, and then, with every mass set to 25 u, melted the middle of the stack at 5000 K, held it at 3200 K for 4.5 ps, cooled it to 1400 K in 9 ps and then to 100 K, and relaxed it. r²SCAN at 500 eV (PAW, Γ point, dipole correction) then relaxed it for up to 12 steps, towards 0.12 eV/Å. Atoms tagged 0 stayed where the potentials put them, and those tagged 2 moved as one body. The undoped stacks' and crystalline oxides' values were calculated beforehand in the DFT code, with the same PAW files. A threshold shift is the vacuum step of a blank, which is the same stack with a layer of HfO₂, less this stack's.", "check_against_measurements": "This method missed its check: for six elements, differences between mean shifts were 0.32 V off, where 0.25 was allowed and predicting no change gives 0.44. That supports a large change's direction, and not its size. The other quantities are unchecked. No measured shift was compared for Hg.", "limits": "There is no silicon channel, gate metal or fixed charge, and the layer was put at the interface by hand. The potentials have no explicit long-range electrostatics. PET-MAD's energies favour large dipoles more than r²SCAN's do, so it probably exaggerates differences between layers. The slab's free faces can set its gap. The melt's height is fixed by an assumed volume for each oxide, which the added thickness mostly repeats.", "note": "This is one small glass. Its step scatters from glass to glass by 0.6 to 1.2 V, depending on the layer, so only the mean of many is a prediction. A state's shares are as the DFT code divides it among the atoms, and another division would give other shares.", "zero_of_the_shifts": "The blank only adds HfO₂ to HfO₂, which should shift nothing, yet its vacuum step lies 0.26 ± 0.05 V from that of the stack with no layer, for an unknown cause. So the zero of these shifts is unsure by about that much, and those from the blank were mostly more negative than the measured ones.", "r2SCAN": {"vacuum_step_hafnia_less_silica_eV": -1.245, "slab_gap_eV": 2.435, "highest_filled_state_shares": {"O": 0.79, "Si": 0.02, "Hf": 0.01, "Hg": 0.19}, "lowest_empty_state_shares": {"O": 0.52, "Si": 0.02, "Hf": 0.02, "Hg": 0.44}, "threshold_shift_V": -0.373, "largest_force_left_eV_per_angstrom": 0.113, "dopants": {"Hg": {"effective_coordination_number": 2.54, "oxygen_bond_angstrom": 2.099, "share_of_its_oxygens_on_Si": 0.67, "share_of_its_oxygens_on_Hf": 0.33}}, "Si_O_Si_bridges": 38, "oxygens_on_one_Si": 20, "O_O_bonds": 0}, "structure_from_the_learned_potentials": {"cell_angstrom": [10.5, 10.5, 29.0], "elements": "O O O O O O Si Si O Si Si O Si Si O O O Si O O O O O Si O Si O O O O O O Si O O Si Si Si O Si O O O O Si O O O Si O O Si Si Si O Si O O O Si O Si O O O Si O O O Si O O O Hf O Hf O O Hf O O O O O Hf Hf O O O O O O Hf O Hf O O O O Hf O O O O O O Hf Hf Hf Hf O O Hf O O O Hf Hf O O O Hf O O O Hf Hf Hf O Hf O O O Hf Hf O O Hf O O O O O Hf Hg Hg Hg Hg O O O O O O Hg O Hg Hg Hg O", "tags": "0100101101011100000011111000011001011101100101010000111000100011111111112112211222121222121121121111222111121211222221222121222221211211121121111111111111111111", "positions_angstrom": [[6.141, 8.973, 7.354], [0.587, 4.204, 12.969], [9.391, 1.949, 9.114], [10.166, 5.298, 6.308], [0.924, 7.632, 9.839], [6.963, 2.756, 8.466], [8.354, 3.226, 9.256], [4.594, 0.752, 11.901], [1.742, 6.793, 5.536], [4.232, 8.655, 10.51], [8.683, 5.002, 6.914], [8.28, 8.402, 12.726], [10.469, 3.547, 14.345], [10.322, 9.067, 18.45], [5.403, 3.307, 6.508], [3.148, 7.397, 7.713], [1.824, 9.548, 8.037], [3.17, 6.574, 6.308], [3.683, 3.306, 8.486], [4.172, 9.455, 9.103], [3.205, 0.562, 12.725], [8.879, 3.528, 14.193], [0.456, 7.956, 12.412], [3.78, 3.25, 10.173], [4.826, 7.178, 10.316], [0.199, 6.823, 6.058], [8.494, 9.266, 6.63], [4.538, 7.1, 5.58], [6.724, 8.22, 5.059], [4.368, 1.811, 10.673], [3.056, 4.215, 13.595], [7.877, 6.436, 6.692], [0.592, 8.653, 8.624], [2.404, 3.492, 11.046], [10.077, 9.801, 9.107], [9.04, 0.421, 9.582], [1.542, 7.445, 11.319], [9.478, 7.344, 12.852], [7.638, 0.006, 8.868], [7.913, 5.167, 11.482], [9.602, 6.918, 14.425], [3.407, 5.007, 6.56], [8.854, 4.558, 8.487], [8.26, 3.682, 10.819], [5.357, 8.448, 5.997], [7.034, 5.059, 12.809], [4.016, 9.436, 6.339], [3.495, 1.982, 15.209], [8.147, 7.855, 5.848], [7.968, 3.675, 6.228], [6.979, 1.038, 6.521], [7.304, 10.127, 7.342], [3.759, 3.581, 14.938], [5.473, 5.743, 9.95], [7.481, 0.955, 15.282], [4.506, 4.257, 7.475], [0.11, 7.644, 7.46], [5.345, 5.358, 8.389], [9.212, 6.094, 11.815], [3.329, 9.028, 7.787], [9.567, 7.525, 5.08], [6.842, 2.643, 6.856], [8.918, 0.418, 11.191], [10.331, 0.213, 20.444], [2.825, 8.455, 11.315], [8.08, 1.749, 16.555], [4.736, 4.485, 10.677], [5.343, 3.622, 14.598], [7.02, 5.89, 10.331], [2.058, 4.462, 12.335], [3.052, 7.473, 14.719], [5.87, 1.121, 12.847], [10.334, 3.655, 23.94], [3.246, 9.486, 18.346], [6.764, 0.038, 20.281], [10.332, 10.346, 22.414], [5.082, 9.228, 22.127], [6.89, 5.299, 20.258], [5.297, 6.626, 19.771], [5.082, 6.506, 21.928], [5.083, 3.976, 22.118], [6.83, 3.656, 23.937], [3.255, 2.622, 19.936], [8.582, 9.231, 22.121], [5.062, 1.525, 19.742], [6.832, 5.094, 22.408], [10.335, 6.462, 23.879], [10.33, 1.212, 23.891], [9.677, 1.957, 16.715], [1.581, 9.226, 22.122], [10.362, 5.33, 20.382], [3.394, 5.512, 20.165], [1.581, 7.754, 23.511], [8.739, 4.892, 18.314], [3.341, 3.997, 18.329], [8.583, 3.981, 22.125], [7.203, 7.636, 19.318], [1.464, 5.014, 18.319], [0.516, 1.953, 14.191], [6.686, 9.443, 18.363], [5.09, 1.255, 21.93], [8.582, 6.508, 21.925], [3.329, 8.902, 23.941], [0.433, 4.15, 15.76], [3.202, 0.068, 20.152], [10.254, 8.408, 16.949], [6.751, 3.986, 18.442], [1.582, 2.507, 23.516], [8.697, 6.333, 19.777], [5.082, 7.755, 23.514], [2.072, 5.971, 11.717], [10.105, 2.474, 19.39], [10.334, 5.092, 22.408], [3.333, 6.459, 23.883], [1.587, 6.503, 21.925], [10.33, 8.903, 23.938], [3.332, 10.34, 22.413], [10.499, 3.659, 17.692], [6.831, 6.462, 23.882], [6.832, 8.904, 23.94], [8.583, 1.26, 21.93], [1.442, 1.378, 19.751], [1.584, 3.974, 22.121], [2.361, 7.715, 18.585], [3.333, 3.653, 23.938], [3.333, 5.092, 22.408], [8.581, 7.758, 23.51], [5.084, 2.508, 23.512], [3.335, 1.211, 23.882], [8.576, 1.113, 19.785], [1.578, 1.254, 21.933], [7.423, 3.29, 16.587], [5.059, 9.724, 11.394], [6.832, 10.346, 22.415], [7.123, 4.381, 14.659], [6.935, 2.621, 19.899], [6.663, 8.895, 16.496], [8.583, 2.508, 23.517], [10.311, 7.746, 19.478], [8.863, 9.757, 18.666], [6.837, 1.213, 23.89], [5.176, 5.33, 18.289], [4.99, 0.194, 18.227], [1.527, 6.408, 19.768], [7.199, 10.074, 12.839], [1.509, 0.968, 15.977], [3.183, 9.405, 13.891], [5.392, 1.121, 15.43], [6.665, 5.972, 15.747], [1.123, 10.131, 18.481], [1.75, 2.482, 17.929], [2.902, 9.877, 16.41], [3.418, 4.392, 16.297], [5.054, 2.844, 18.155], [10.072, 1.183, 12.603], [7.509, 1.074, 17.922], [1.35, 7.672, 15.919], [8.181, 7.972, 15.52], [4.841, 6.748, 15.438], [4.876, 8.308, 18.838]]}, "structure_after_r2SCAN": {"cell_angstrom": [10.5, 10.5, 29.0], "elements": "O O O O O O Si Si O Si Si O Si Si O O O Si O O O O O Si O Si O O O O O O Si O O Si Si Si O Si O O O O Si O O O Si O O Si Si Si O Si O O O Si O Si O O O Si O O O Si O O O Hf O Hf O O Hf O O O O O Hf Hf O O O O O O Hf O Hf O O O O Hf O O O O O O Hf Hf Hf Hf O O Hf O O O Hf Hf O O O Hf O O O Hf Hf Hf O Hf O O O Hf Hf O O Hf O O O O O Hf Hg Hg Hg Hg O O O O O O Hg O Hg Hg Hg O", "tags": "0100101101011100000011111000011001011101100101010000111000100011111111112112211222121222121121121111222111121211222221222121222221211211121121111111111111111111", "positions_angstrom": [[6.141, 8.973, 7.354], [0.625, 4.275, 12.834], [9.391, 1.949, 9.114], [10.166, 5.298, 6.308], [0.95, 7.647, 9.836], [6.963, 2.756, 8.466], [8.354, 3.222, 9.252], [4.701, 0.741, 11.844], [1.742, 6.793, 5.536], [4.273, 8.652, 10.501], [8.683, 5.002, 6.914], [8.384, 8.396, 12.554], [10.509, 3.6, 14.19], [10.396, 9.144, 18.221], [5.403, 3.307, 6.508], [3.148, 7.397, 7.713], [1.824, 9.548, 8.037], [3.17, 6.574, 6.308], [3.683, 3.306, 8.486], [4.172, 9.455, 9.103], [3.332, 0.541, 12.688], [8.923, 3.519, 14.004], [0.539, 7.901, 12.432], [3.823, 3.234, 10.152], [4.842, 7.169, 10.318], [0.199, 6.823, 6.058], [8.494, 9.266, 6.63], [4.538, 7.1, 5.58], [6.724, 8.22, 5.059], [4.432, 1.801, 10.631], [3.115, 4.206, 13.46], [7.877, 6.436, 6.692], [0.592, 8.653, 8.624], [2.421, 3.474, 10.964], [10.077, 9.801, 9.107], [9.041, 0.42, 9.569], [1.603, 7.45, 11.296], [9.528, 7.299, 12.76], [7.638, 0.006, 8.868], [7.96, 5.204, 11.409], [9.536, 6.793, 14.31], [3.407, 5.007, 6.56], [8.854, 4.558, 8.487], [8.249, 3.683, 10.809], [5.357, 8.448, 5.997], [7.098, 5.204, 12.756], [4.016, 9.436, 6.339], [3.585, 2.032, 15.125], [8.147, 7.855, 5.848], [7.968, 3.675, 6.228], [6.979, 1.038, 6.521], [7.304, 10.127, 7.342], [3.839, 3.615, 14.8], [5.488, 5.738, 9.945], [7.587, 0.986, 15.089], [4.506, 4.257, 7.475], [0.11, 7.644, 7.46], [5.345, 5.358, 8.389], [9.296, 6.095, 11.663], [3.329, 9.028, 7.787], [9.567, 7.525, 5.08], [6.842, 2.643, 6.856], [8.921, 0.426, 11.173], [10.39, 0.288, 20.216], [2.864, 8.484, 11.304], [8.186, 1.762, 16.369], [4.782, 4.464, 10.671], [5.426, 3.679, 14.467], [7.045, 5.899, 10.266], [2.109, 4.477, 12.226], [3.203, 7.442, 14.659], [5.998, 1.122, 12.745], [10.387, 3.76, 23.712], [3.322, 9.567, 18.151], [6.82, 0.136, 20.051], [10.385, 10.451, 22.187], [5.136, 9.333, 21.9], [6.943, 5.392, 20.022], [5.352, 6.719, 19.562], [5.135, 6.611, 21.7], [5.136, 4.081, 21.89], [6.883, 3.762, 23.71], [3.338, 2.704, 19.732], [8.635, 9.336, 21.894], [5.155, 1.623, 19.507], [6.885, 5.2, 22.181], [10.388, 6.567, 23.652], [10.383, 1.318, 23.664], [9.777, 1.975, 16.566], [1.634, 9.331, 21.895], [10.414, 5.417, 20.155], [3.444, 5.593, 19.956], [1.634, 7.859, 23.284], [8.808, 4.986, 18.093], [3.398, 4.082, 18.155], [8.636, 4.086, 21.898], [7.26, 7.707, 19.074], [1.516, 5.102, 18.108], [0.607, 2.03, 14.06], [6.753, 9.52, 18.152], [5.143, 1.36, 21.703], [8.635, 6.613, 21.698], [3.382, 9.007, 23.714], [0.438, 4.235, 15.599], [3.25, 0.156, 19.932], [10.358, 8.477, 16.721], [6.804, 4.117, 18.194], [1.635, 2.612, 23.289], [8.757, 6.425, 19.557], [5.135, 7.86, 23.287], [2.178, 5.98, 11.609], [10.156, 2.568, 19.205], [10.387, 5.198, 22.181], [3.386, 6.564, 23.656], [1.64, 6.608, 21.698], [10.384, 9.008, 23.711], [3.385, 10.445, 22.186], [10.545, 3.762, 17.522], [6.884, 6.568, 23.655], [6.886, 9.009, 23.713], [8.636, 1.366, 21.703], [1.501, 1.462, 19.546], [1.637, 4.079, 21.894], [2.456, 7.786, 18.383], [3.386, 3.758, 23.711], [3.386, 5.197, 22.181], [8.634, 7.863, 23.283], [5.137, 2.614, 23.285], [3.388, 1.316, 23.655], [8.648, 1.198, 19.564], [1.631, 1.359, 21.706], [7.543, 3.302, 16.417], [5.15, 9.704, 11.35], [6.886, 10.451, 22.188], [7.21, 4.423, 14.556], [7.028, 2.727, 19.626], [6.694, 8.94, 16.287], [8.636, 2.613, 23.29], [10.381, 7.826, 19.249], [8.938, 9.824, 18.431], [6.89, 1.318, 23.663], [5.2, 5.444, 18.079], [5.046, 0.291, 17.992], [1.583, 6.492, 19.553], [7.288, 10.035, 12.808], [1.564, 1.023, 15.824], [3.373, 9.378, 13.85], [5.486, 1.17, 15.291], [6.775, 5.9, 15.806], [1.188, 10.21, 18.268], [1.805, 2.568, 17.748], [2.936, 9.91, 16.224], [3.471, 4.469, 16.123], [5.124, 2.951, 17.938], [10.102, 1.233, 12.531], [7.558, 1.094, 17.712], [1.486, 7.703, 15.79], [8.214, 7.949, 15.398], [4.937, 6.682, 15.467], [4.952, 8.429, 18.682]]}, "run_times": ["melt and quench of 2 cells with the learned potential PET-MAD, 64 runs (160 atoms): 2,447 to 7,797 s each on 4 vCPUs (AMD EPYC, Intel Xeon).", "r²SCAN relaxation, 121 runs (160 atoms): 114 to 1,939 s each on 16 vCPUs (AMD EPYC, Intel Xeon).", "HSE06 single point, 3 runs (160 atoms): 553 to 1,151 s each on 16 vCPUs (AMD EPYC, Intel Xeon)."]}